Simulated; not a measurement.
{"reaction": "In(iPr-fmd)3 → In(iPr-fmd)2 + iPr-fmd", "what": "Loss of iPr-fmd from tris(N,N'-diisopropylformamidinato)indium as a radical, in the gas", "ligands": {"iPr-fmd": "N,N'-diisopropylformamidinato"}, "about": "Each species is calculated as one uncharged molecule in vacuum, in its lowest form found, whatever its form in a real solid, liquid or vapour. Molecules are chosen to fill series, and some have never been made.", "series": ["Loss of iPr-fmd from M(iPr-fmd)3 as a radical, in the gas", "Loss of X from InX3 as a radical, in the gas"], "method": {"program": "The DFT code, in Gaussian basis sets, with all electrons and scalar relativity (X2C).", "structures": "Shapes, conformers and spins were searched with the learned potential OrbMol-v2. The lowest few of each spin were then relaxed in PBE0-D3(BJ), which also gave the harmonic vibrations. That used x2c-TZVPPall on C and H, and the energies' basis on other atoms.", "energies": "Single points on those structures, each with a search for lower electronic states, in x2c-TZVPPall (quadruple zeta from K on) with added diffuse functions, and with no counterpoise correction. Open shells are unrestricted, and so is a singlet where that lowers it. Each species has the spin that is lowest in ωB97M-V, which is the main method. ωB97M(2) is a double hybrid.", "thermal_terms": "An ideal gas at 1 bar, of rigid rotors with PBE0-D3(BJ)'s unscaled harmonic vibrations. The entropy of modes under about 100 cm⁻¹ is damped by Grimme's formula. Only one conformer counts, so entropies and free energies of floppy molecules are rough. All the methods share these terms, and the spin–orbit shift.", "charges_and_bond_orders": "Intrinsic charges and spin populations come from the DFT code's own form of intrinsic atomic orbitals, and bond orders are Wiberg–Mayer indices in similar orbitals.", "spin_orbit_coupling": "Its shift is that of self-consistent two-component PBE0, in a triple-zeta basis with spin–orbit core potentials on heavy atoms. A light degenerate radical has its first-order lowering instead, and a free F, Cl or Br atom has its hydride's shift plus that lowering (an atom's from the DFT code's built-in PBE atom)."}, "check_against_measurements": "This reaction counts as unchecked, as the check had too few cases like it. On 36 measured main-group bond enthalpies (nearly all to H, halogens or alkyls, and none of them to Ga or In), ωB97M-V is off by a mean of 10 kJ/mol (3.1%), and passes the marks that were set beforehand.", "check_of_the_search": "Of 139 random reactions that were searched again, with 2.5 times the effort and other random starts, 0 of 263 species and 2 of 32 saddles came out over 4 kJ/mol lower. The largest fall in a barrier was 41 kJ/mol (13%). The reaction enthalpies moved by a mean of 0.1 kJ/mol (0.04%). That leaves out 1 whose repeat hadn't ended.", "products_less_reactants": {"enthalpy_at_298_K_kJ_per_mol": {"ωB97M-V": 352.8, "PBE0-D3(BJ)": 331.7, "r²SCAN-D4": 318.2, "ωB97M(2)": 354.8}, "agreement": "The 4 values agree on its sign. They span 37 kJ/mol, or 10% of ωB97M-V's.", "its_parts_kJ_per_mol": {"ωB97M-V electronic energy": 364.0, "spin–orbit shift": -0.1, "PBE0-D3(BJ) zero-point energy": -11.8, "heating to 298 K": 0.7}, "PBE0-D3(BJ)_entropy_at_298_K_J_per_mol_K": 254, "ωB97M-V_Gibbs_energy_at_1_bar_kJ_per_mol": {"298 K": 277, "500 K": 224, "700 K": 171}, "D3(BJ)_dispersion's_part_of_PBE0's_value_kJ_per_mol": 51.0}, "the_broken_bond_in_PBE0-D3(BJ)": {"ligand": "iPr-fmd", "binds": "by 2 of its 2 possible donor atoms", "distances_Å": {"In–N": [2.261, 2.262]}, "sum_of_those_bonds'_orders": 0.85, "ligand's_intrinsic_charge_e": -0.33, "ligand's_Bader_charge_e": -0.61, "electronic_energy_to_part_the_unrelaxed_fragments_kJ_per_mol": 365, "their_relaxation_afterwards_kJ_per_mol": {"the rest": -5, "the ligand": -18}}, "ceilings_on_the_rate": {"method": "A rough ceiling, as no path was searched: the equilibrium constant, times the rate at which the two products would rejoin if every collision of hard spheres 5 Å across did so, and at most kT/h. A barrier to rejoining, a change of spin or the need to line up makes the real rate lower, perhaps by powers of ten. It's the forward rate alone, in the high-pressure limit, so a small molecule at a reactor's pressure can be far slower, and a surface far faster. The rates aren't checked against measurements, and an error of 10 kJ/mol changes one 8-fold at 300 °C. The methods share their entropies, whose error can be tenfold too, and isn't in the spread.", "200 °C": {"log10_of_the_rate_per_s": {"ωB97M-V": -15.9, "PBE0-D3(BJ)": -13.6, "r²SCAN-D4": -12.1, "ωB97M(2)": -16.1}, "spread_across_methods_in_powers_of_ten": 4.0, "in_ωB97M-V": {"set_by": "the products' parting", "ΔH_kJ_per_mol": 351, "log10_of_the_prefactor_of_exp(−ΔH/RT)_per_s": 22.9}}, "300 °C": {"log10_of_the_rate_per_s": {"ωB97M-V": -9.1, "PBE0-D3(BJ)": -7.2, "r²SCAN-D4": -5.9, "ωB97M(2)": -9.3}, "spread_across_methods_in_powers_of_ten": 3.3, "in_ωB97M-V": {"set_by": "the products' parting", "ΔH_kJ_per_mol": 350, "log10_of_the_prefactor_of_exp(−ΔH/RT)_per_s": 22.8}}, "400 °C": {"log10_of_the_rate_per_s": {"ωB97M-V": -4.3, "PBE0-D3(BJ)": -2.7, "r²SCAN-D4": -1.6, "ωB97M(2)": -4.4}, "spread_across_methods_in_powers_of_ten": 2.8, "in_ωB97M-V": {"set_by": "the products' parting", "ΔH_kJ_per_mol": 349, "log10_of_the_prefactor_of_exp(−ΔH/RT)_per_s": 22.7}}}, "species": [{"species": "In(iPr-fmd)3", "name": "tris(N,N'-diisopropylformamidinato)indium", "formula": "C21H45InN6", "spin": "singlet", "starts_relaxed": {"by the learned potential": 52, "by DFT, until clearly higher": 1}, "in_PBE0-D3(BJ)": {"bonds_to_the_centre": [{"ligand": "iPr-fmd", "count": 3, "binds": "by 2 of its 2 possible donor atoms", "distances_Å": {"In–N": [2.261, 2.261]}, "sum_of_those_bonds'_orders": 0.85, "ligand's_intrinsic_charge_e": -0.33}], "angles_degrees": {"N–In–N": [59, 102, 152, 153]}, "centre's_charge_e": {"intrinsic": 1.0, "Bader": 1.82}, "dipole_moment_D": 0.0, "highest_filled_level_eV": -5.67, "orbital_gap_eV": 5.42, "zero_point_energy_kJ_per_mol": 1705.0, "entropy_at_298_K_J_per_mol_K": 888, "strongest_harmonic_infrared_bands_[cm⁻¹,km/mol]": [[1377, 305], [1635, 472], [1660, 1401], [3041, 368], [3126, 445]], "atoms_Å": "In 0.000 0.000 0.000; C -0.331 2.999 -2.678; C -0.840 1.611 -3.044; C -2.360 1.566 -3.014; N -0.286 0.620 -2.155; C 0.595 -0.259 -2.564; N 1.170 -1.005 -1.654; C 2.014 -2.120 -2.007; C 3.368 -2.002 -1.325; C 1.337 -3.435 -1.645; H -0.772 3.764 -3.320; H 0.754 3.048 -2.772; H -0.590 3.225 -1.641; H -0.511 1.384 -4.069; H -2.787 2.302 -3.698; H -2.726 0.578 -3.295; H -2.720 1.790 -2.008; H 0.842 -0.366 -3.628; H 2.176 -2.105 -3.095; H 3.242 -2.016 -0.241; H 3.862 -1.069 -1.599; H 4.019 -2.834 -1.601; H 1.981 -4.287 -1.874; H 0.401 -3.550 -2.193; H 1.106 -3.450 -0.578; C -2.370 1.520 2.891; C -1.841 2.440 1.799; C -2.940 2.795 0.810; N -0.726 1.826 1.120; C 0.496 2.277 1.251; N 1.464 1.559 0.737; C 2.819 2.048 0.665; C 3.209 2.323 -0.781; C 3.779 1.059 1.307; H -1.600 1.326 3.639; H -3.238 1.956 3.390; H -2.664 0.562 2.456; H -1.492 3.369 2.273; H -2.566 3.471 0.039; H -3.310 1.892 0.323; H -3.780 3.276 1.315; H 0.702 3.221 1.770; H 2.878 2.995 1.222; H 2.565 3.087 -1.216; H 4.246 2.659 -0.854; H 3.097 1.411 -1.373; H 3.745 0.107 0.775; H 4.805 1.430 1.272; H 3.511 0.878 2.349; C -2.642 -2.568 -1.649; C -2.911 -2.008 -0.258; C -4.011 -0.959 -0.300; N -1.704 -1.454 0.305; C -1.090 -2.020 1.314; N 0.085 -1.548 1.647; C 0.763 -1.974 2.847; C 0.803 -0.842 3.865; C 2.166 -2.462 2.524; H -3.556 -2.957 -2.102; H -2.243 -1.780 -2.292; H -1.906 -3.371 -1.605; H -3.250 -2.834 0.385; H -4.218 -0.571 0.698; H -3.706 -0.123 -0.934; H -4.934 -1.374 -0.710; H -1.543 -2.858 1.859; H 0.202 -2.811 3.287; H -0.206 -0.544 4.150; H 1.347 -1.138 4.765; H 1.300 0.028 3.429; H 2.680 -2.802 3.426; H 2.137 -3.286 1.810; H 2.752 -1.652 2.086"}}, {"species": "In(iPr-fmd)2", "name": "bis(N,N'-diisopropylformamidinato)indium", "formula": "C14H30InN4", "spin": "doublet", "⟨S²⟩_in_ωB97M-V": 0.753, "starts_relaxed": {"by the learned potential": 48, "by DFT, until clearly higher": 2}, "in_PBE0-D3(BJ)": {"bonds_to_the_centre": [{"ligand": "iPr-fmd", "count": 2, "binds": "by 2 of its 2 possible donor atoms", "distances_Å": {"In–N": [2.226, 2.353]}, "sum_of_those_bonds'_orders": 0.91, "ligand's_intrinsic_charge_e": -0.32}], "angles_degrees": {"N–In–N": [59, 101, 104, 149]}, "centre's_charge_e": {"intrinsic": 0.63, "Bader": 1.18}, "centre's_intrinsic_spin_population": 0.76, "dipole_moment_D": 1.3, "highest_filled_level_eV": -4.8, "orbital_gap_eV": 2.67, "zero_point_energy_kJ_per_mol": 1133.3, "entropy_at_298_K_J_per_mol_K": 701, "strongest_harmonic_infrared_bands_[cm⁻¹,km/mol]": [[1372, 256], [1624, 192], [1638, 1016], [3016, 211], [3129, 275]], "atoms_Å": "In 0.000 0.000 0.000; C -1.163 3.989 -0.250; C 0.244 3.636 0.214; C 1.263 3.930 -0.875; N 0.320 2.250 0.607; C 0.251 1.894 1.862; N 0.086 0.621 2.136; C 0.182 0.101 3.477; C -1.063 -0.700 3.822; C 1.441 -0.742 3.633; H -1.230 5.037 -0.549; H -1.890 3.807 0.543; H -1.440 3.369 -1.107; H 0.482 4.262 1.087; H 1.222 4.979 -1.176; H 2.274 3.705 -0.535; H 1.055 3.317 -1.756; H 0.329 2.634 2.671; H 0.248 0.951 4.172; H -1.168 -1.542 3.134; H -1.957 -0.080 3.738; H -1.008 -1.096 4.838; H 1.515 -1.158 4.640; H 2.332 -0.144 3.437; H 1.424 -1.566 2.916; C 3.880 0.756 0.448; C 3.406 -0.092 -0.725; C 3.414 0.706 -2.019; N 2.087 -0.615 -0.469; C 1.869 -1.889 -0.236; N 0.676 -2.248 0.157; C 0.281 -3.634 0.190; C -0.530 -3.994 -1.049; C -0.505 -3.928 1.456; H 3.923 0.160 1.361; H 4.870 1.175 0.258; H 3.180 1.578 0.616; H 4.097 -0.940 -0.839; H 3.103 0.083 -2.859; H 2.720 1.545 -1.944; H 4.408 1.105 -2.229; H 2.673 -2.626 -0.367; H 1.189 -4.258 0.195; H 0.048 -3.812 -1.957; H -0.832 -5.043 -1.033; H -1.431 -3.378 -1.096; H -1.412 -3.318 1.482; H -0.803 -4.978 1.498; H 0.084 -3.699 2.345"}}, {"species": "iPr-fmd", "name": "the neutral radical of the N,N'-diisopropylformamidinato ligand", "formula": "C7H15N2", "smiles": "CC(C)[N]C=NC(C)C", "spin": "doublet", "⟨S²⟩_in_ωB97M-V": 0.785}], "run_times": ["search over shapes, conformers and spins, with the learned potential OrbMol-v2, 3 runs (24 to 73 atoms): 85 to 1,486 s each on 4 vCPUs (AMD EPYC).", "PBE0-D3(BJ) relaxations and vibrations, in the DFT code (73 atoms): 75 s on one H100.", "single points in four functionals, with PBE0's charges and bond orders, in the DFT code (73 atoms): 66 s on one H200.", "PBE0-D3(BJ) relaxations and vibrations, in the DFT code (49 atoms): 1,326 s on 32 vCPUs (AMD EPYC).", "single points in four functionals, with PBE0's charges and bond orders, in the DFT code (49 atoms): 272 s on 32 vCPUs (AMD EPYC).", "PBE0-D3(BJ) relaxations and vibrations, in the DFT code (24 atoms): 159 s on 8 vCPUs (AMD EPYC).", "single points in four functionals, with PBE0's charges and bond orders, in the DFT code (24 atoms): 88 s on 8 vCPUs (AMD EPYC).", "PBE0 single points without and with spin–orbit coupling, in the DFT code (73 atoms): 82 s on 32 vCPUs (AMD EPYC).", "PBE0 single points without and with spin–orbit coupling, in the DFT code (49 atoms): 504 s on 16 vCPUs (AMD EPYC).", "PBE0 single points without and with spin–orbit coupling, in the DFT code (24 atoms): 175 s on 8 vCPUs (AMD EPYC).", "PBE0-D3(BJ) single points of the two unrelaxed fragments, in the DFT code (49 atoms): 25 s on 32 vCPUs (AMD EPYC)."]}